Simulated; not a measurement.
{"formula": "Rb3Ir2H9", "space_group": "P6_3/mmc", "property": "effective masses", "method": {"name": "r²SCAN without spin–orbit coupling or phonons, as the bare bands' conductivity masses, averaged over each edge's carriers at 300 K", "program": "The DFT code and BoltzTraP2 26.3.1"}, "notes": ["A carrier's mass is the harmonic mean over directions.", "The distance to the next band is the least at one k-point, among the states within 0.1 eV of the edge.", "A density-of-states mass gives the effective density of states at 300 K, and can lie under the conductivity mass where a band isn't parabolic.", "Spin–orbit coupling on its heavy atoms can change the masses markedly.", "The remaining notes are on the crystal's structure and ground state.", "The gap in r²SCAN is typically 20 to 30% too narrow, by our tests."], "caution": "Some of these results are doubtful; see the notes after them.", "structure": {"cell": {"a": 5.959, "c": 14.922}, "sites": [["Rb", "2b", 0, 0, 0.25], ["Rb", "4f", "1/3", "2/3", 0.0859], ["Ir", "4f", "1/3", "2/3", 0.6656], ["H", "6h", 0.5347, 0.0694, 0.25], ["H", "12k", 0.2152, 0.4304, 0.5952]], "relaxed_in": "r²SCAN", "starting_structure": "a calculated one from the Alexandria database"}, "values": {"electron_mass_mₑ": 1.3, "electron_masses_by_direction_mₑ": {"in the ab plane": 1.9, "along c": 0.79}, "electron_density_of_states_mass_mₑ": 2.8, "effective_density_of_conduction_states_at_300_K_per_cm3": 1.1e+20, "conduction_bottom_at": "M", "distance_to_the_next_conduction_band_eV": 0.24, "hole_mass_mₑ": 30, "hole_masses_by_direction_mₑ": {"in the ab plane": 49, "along c": 17}, "hole_density_of_states_mass_mₑ": 13, "effective_density_of_valence_states_at_300_K_per_cm3": 1.2e+21, "valence_top_at": "Γ", "distance_to_the_next_valence_band_eV": 0.0}, "ground_state": {"method": "r²SCAN", "program": "dft", "energy_above_hull_meV_per_atom": 0, "magnetic_order": "none"}, "notes_on_the_results": {"notes": ["With spin–orbit coupling the valence top is at K, so the holes' masses may differ from these.", "The interpolation failed our checks on a uniform k-mesh of 147 points, so these masses are from one of 400, with any finer points near the band edges."], "on_the_method": {"known_error": "We have no test on bands as narrow as its holes', whose masses depend strongly on the functional, and whose real carriers often hop as small polarons."}}, "run_times": {"this_property": ["r²SCAN single point with band energies, 12 runs (28 atoms, 32 k-points): from 4 s (bands at 16 k-points) to 27 s (bands at 642 k-points) on 16 vCPUs, summing to 3.1 min.", "BoltzTraP2, band interpolation and Boltzmann transport, 2 runs (28 atoms, 9 bands): 17 s (437 irreducible k-points) and 84 s (1,383 irreducible k-points) on 4 vCPUs (AMD EPYC).", "Together these used 56 vCPU-minutes."]}}